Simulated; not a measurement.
{"formula": "Ba4Se2IBr", "space_group": "P2/m", "property": "plasma frequency and Fermi velocity", "method": {"name": "r²SCAN+rVV10", "program": "The DFT code and BoltzTraP2 26.3.1", "known_error": "In our tests on 28 metals, its plasma frequencies missed the measured ones by 13% in the median and were mostly too high, most of all in the magnets Fe and FeSn, at 1.7 and 2.6 times the measured."}, "notes": ["BoltzTraP2 interpolated the bands from 3917 irreducible k-points. The sums over the Fermi surface are at 300 K, without spin–orbit coupling. The plasma frequency is Drude's, unscreened. All electrons are taken to have one mean free path λ, which isn't calculated. Correlations that make electrons heavier are left out."], "structure": {"cell": {"a": 8.118, "b": 4.69, "c": 8.251, "beta": 109.15}, "sites": [["Ba", "2m", 0.2635, 0, 0.7769], ["Ba", "2n", 0.2465, 0.5, 0.2259], ["Se", "1a", 0, 0, 0], ["Se", "1e", 0.5, 0.5, 0], ["I", "1f", 0, 0.5, 0.5], ["Br", "1g", 0.5, 0, 0.5]], "relaxed_in": "r²SCAN+rVV10", "starting_structure": "a calculated one from the Alexandria database"}, "values": {"plasma_frequency_eV": 3.36, "rms_fermi_velocity_1e5_m_per_s": 5.98, "resistivity_times_mean_free_path_1e-16_ohm_m2": 27.5, "lowest_plasma_frequency_eV": 3.27, "highest_plasma_frequency_eV": 3.48, "resistivity_times_mean_free_path_along_best_axis_1e-16_ohm_m2": 26.1, "resistivity_times_mean_free_path_along_worst_axis_1e-16_ohm_m2": 28.5}, "ground_state": {"method": "r²SCAN+rVV10", "program": "dft", "energy_above_hull_meV_per_atom": 15, "magnetic_order": "none"}, "notes_on_the_results": {"notes": ["The plasma frequency is 3.48 eV normal to the bc plane, 3.32 along b and 3.27 along c, with a root mean square of 3.36. On their own k-mesh, these sums have 0.45 states per eV and atom at the Fermi level.", "The resistivity times λ is 26.1 × 10⁻¹⁶ Ω m² at 13° from the normal to the bc plane, 28.2 at 13° from c and 28.5 along b, with a harmonic mean of 27.5."]}, "run_times": {"this_property": ["r²SCAN+rVV10 single point with band energies, 10 runs (8 atoms, 144 k-points): from 12 s (bands at 78 k-points) to 1.7 min (bands at 1,958 k-points) on 16 vCPUs (Intel Xeon), summing to 6.2 min.", "BoltzTraP2, band interpolation and Boltzmann transport, 4 runs (8 atoms, 4 bands): from 4 s (78 irreducible k-points) to 11 s (1,464 irreducible k-points) on 4 vCPUs (AMD EPYC), summing to 25 s.", "BoltzTraP2, band interpolation and Boltzmann transport (8 atoms, 4 bands, 3,917 irreducible k-points): 34 s on 32 vCPUs (AMD EPYC).", "Together these used 2.0 vCPU-hours."]}}